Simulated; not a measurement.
{"formula": "NiAs2", "space_group": "Pnnm", "property": "relaxed structure and formation energy", "method": {"name": "r²SCAN", "program": "dft", "known_error": "On compounds other than oxides and halides in our tests, it missed measured formation enthalpies by 0.06 eV per atom and volumes by 1.6% on average. Its competing phases and elements may have used one too. Put on one zero, their energies agreed within 0.13 meV per atom in nine of ten, but about one magnetic run in fifty ended in another state."}, "notes": ["A learned potential took the relaxation's first steps, and DFT finished it. No distortion of lower symmetry was looked for, except any that an order of spins or orbitals brings, so the crystal may be unstable against one.", "The hull is built from a list of measured and predicted phases of these elements, in the same method. Most of those were relaxed by a learned potential and then loosely by DFT, which in a few left the potential's cell as it was.", "In our tests the cohesive energies of 22 transition metals missed by 0.4 eV per atom on average, and a compound carries its elements' errors in proportion.", "The states at the Fermi level are averaged over about 0.1 eV.", "The formation energy is relative to ferromagnetic fcc Ni and black As (not its usual form)."], "structure": {"cell": {"a": 4.756, "b": 5.771, "c": 3.554}, "sites": [["Ni", "2a", 0, 0, 0], ["As", "4g", 0.2045, 0.3703, 0]], "relaxed_in": "r²SCAN", "before_relaxation": {"source": "a measured one from the Crystallography Open Database", "space_group": "Pnnm", "cell": {"a": 4.758, "b": 5.795, "c": 3.545}, "sites": [["Ni", "2a", 0, 0, 0], ["As", "4g", 0.2017, 0.3691, 0]]}}, "values": {"formation_energy_eV_per_atom": -0.28, "energy_above_hull_meV_per_atom": 0, "cohesive_energy_eV_per_atom": 3.74, "band_gap_eV": 0.0, "states_at_fermi_level_per_eV_per_atom": 0.39, "unenhanced_sommerfeld_coefficient_mJ_per_K2_per_mol_of_atoms": 0.92, "density_g_per_cm3": 7.1, "volume_Å3_per_atom": 16.26, "magnetic_order": "none", "dimensions_of_bonding": 3, "is_polar": false, "nearest_neighbours_Å": {"Ni–As": 2.35}, "neighbours": {"Ni": "6 As (2 at 2.35 and 4 at 2.39 Å) [NiAs₆ octahedron, angles 84 to 96°]", "As": "3 Ni (1 at 2.35 and 2 at 2.39 Å) and 1 As at 2.45 Å"}, "shortest_distances_of_other_pairs_Å": {"Ni–Ni": 3.55}, "lowest_mixture_of_other_formulas": [{"formula": "NiAs3", "space_group": "Im-3", "share_of_atoms": 0.667, "formation_energy_eV_per_atom": -0.191, "structure_is_by_analogy": true}, {"formula": "NiAs", "space_group": "P6_3/mmc", "share_of_atoms": 0.333, "formation_energy_eV_per_atom": -0.292, "structure_is_from": "the Materials Project"}], "energy_above_that_mixture_meV_per_atom": -55}, "measured": ["Measured at an unlisted temperature: a = 4.758 Å, b = 5.795 Å and c = 3.545 Å (Acta Chemica Scandinavica A 33, 469, 1979; COD 9012572). The relaxed volume is 0.2% smaller. In the measured cell, the relaxed fractional coordinates put every atom within 0.02 Å of its measured place.", "The measured hardness is 6.96 GPa, a mean Vickers hardness, under 0.98 N, by microindentation, on grains of the natural mineral (Young, thesis, 1961).", "Measured: band gap 0.05 eV (β, rammelsbergite, marcasite type, ceramic, approximate thermal gap from 400-500 K data, sintered sample, resistivity versus temperature).", "Measured: density 7.09 g/cm³ (marcasite, from X-ray cell).", "Measured: density 6.97 g/cm³ (rammelsbergite, specific gravity of mineral).", "Measured: density 7.1 g/cm³ (rammelsbergite, specific gravity).", "Measured: volume 16.29 Å³/atom (diffraction)."], "notes_on_the_results": {"notes": ["Through its 6 As, Ni shares edges with 2 Ni, and corners with 8 Ni (Ni–As–Ni 122°).", "Another structure of this formula, a measured one (COD 9012410) in space group Pbca, lies 2 meV per atom above the crystal, which counts as a tie, and has nearly the same volume.", "The relaxed crystal is itself among the listed phases, one from the Materials Project, and the Materials Project or the COD lists a sample in its space group.", "No lower state came from starting with parallel spins."]}, "run_times": {"relaxation_and_ground_state": ["r²SCAN single point, 5 runs (6 atoms): from 7 s (90 k-points, spin-polarised) to 15 s (924 k-points) on 4 vCPUs (AMD EPYC), summing to 55 s.", "r²SCAN relaxation (6 atoms, 400 k-points, 5 steps): 12 s on 4 vCPUs (AMD EPYC).", "r²SCAN relaxation (6 atoms, 924 k-points, 5 steps): 12 s on 16 vCPUs (AMD EPYC).", "r²SCAN single point with band energies (6 atoms, 480 k-points, bands at 370 k-points): 7 s on 16 vCPUs (AMD EPYC).", "Together these used 9.5 vCPU-minutes."]}}